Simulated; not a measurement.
{"formula": "Ti5Pd3", "space_group": "P4/mmm", "property": "relaxed structure and formation energy", "method": {"name": "r²SCAN", "program": "dft", "known_error": "On alloys and other crystals with few anions or none in our tests, it missed measured formation enthalpies by 0.05 eV per atom and volumes by 1.5% on average. Its competing phases and elements may have used any of our builds. Put on one zero, their energies agreed within 0.13 meV per atom in nine of ten, but about one magnetic run in fifty ended in another state."}, "notes": ["A learned potential took the relaxation's first steps, and DFT finished it. No distortion of lower symmetry was looked for, except any that an order of spins or orbitals brings, so the crystal may be unstable against one.", "The hull is built from a list of measured and predicted phases of these elements, in the same method. Most of those were relaxed by a learned potential and then loosely by DFT, which in a few left the potential's cell as it was.", "In our tests the cohesive energies of 22 transition metals missed by 0.4 eV per atom on average, and a compound carries its elements' errors in proportion.", "The states at the Fermi level are averaged over about 0.1 eV.", "A label such as Ti1 counts that element's sites, in the structure's order.", "The formation energy is relative to ω-Ti (lower in r²SCAN than its usual form) and fcc Pd (ferromagnetic in r²SCAN, unlike the real metal; the moments lower that metal by about 10 meV per Pd atom).", "Our list of phases has no other structure of this formula, so none was compared.", "r²SCAN can give a metal moments that are too large, or that the real one lacks, and can choose the wrong order."], "caution": "Some of these results are doubtful; see the notes after them.", "values": {"formation_energy_eV_per_atom": -0.463, "energy_above_hull_meV_per_atom": 16, "cohesive_energy_eV_per_atom": 4.93, "band_gap_eV": 0.0, "states_at_fermi_level_per_eV_per_atom": 0.64, "unenhanced_sommerfeld_coefficient_mJ_per_K2_per_mol_of_atoms": 1.5, "density_g_per_cm3": 7.3, "volume_Å3_per_atom": 15.88, "magnetic_order": "antiferromagnetic", "kind_of_order_is_decided_in_this_method": false, "net_moment_μB_per_formula_unit": 0.0, "dimensions_of_bonding": 3, "is_polar": false, "nearest_neighbours_Å": {"Ti–Pd": 2.73}, "neighbours": {"Ti1": "8 Pd at 2.81 Å and 4 Ti at 2.93 Å [cuboctahedron]", "Ti2": "4 Pd at 2.73 Å and 8 Ti (4 at 2.80 and 4 at 2.93 Å) [cuboctahedron]", "Ti3": "4 Pd at 2.78 Å and 8 Ti (4 at 2.80 and 4 at 2.93 Å) [cuboctahedron]", "Pd1": "8 Ti at 2.78 Å and 4 Pd at 2.93 Å [cuboctahedron]", "Pd2": "8 Ti (4 at 2.73 and 4 at 2.81 Å) and 4 Pd at 2.93 Å [cuboctahedron]"}, "lowest_mixture_of_other_formulas": [{"formula": "Ti2Pd", "space_group": "I4/mmm", "share_of_atoms": 0.844, "formation_energy_eV_per_atom": -0.453, "structure_is_from": "the Materials Project"}, {"formula": "Ti2Pd3", "space_group": "Cmcm", "share_of_atoms": 0.156, "formation_energy_eV_per_atom": -0.616, "structure_is_from": "the Materials Project"}], "energy_above_that_mixture_meV_per_atom": 16}, "structure": {"cell": {"a": 2.931, "c": 14.787}, "sites": [["Ti", "1a", 0, 0, 0], ["Ti", "2g", 0, 0, 0.2479], ["Ti", "2h", 0.5, 0.5, 0.3748], ["Pd", "1b", 0, 0, 0.5], ["Pd", "2h", 0.5, 0.5, 0.1281]], "relaxed_in": "r²SCAN", "before_relaxation": {"source": "a calculated one from the Alexandria database", "space_group": "P4/mmm", "cell": {"a": 2.929, "c": 14.972}, "sites": [["Ti", "1a", 0, 0, 0], ["Ti", "2g", 0, 0, 0.2485], ["Ti", "2h", 0.5, 0.5, 0.3744], ["Pd", "1b", 0, 0, 0.5], ["Pd", "2h", 0.5, 0.5, 0.127]]}}, "notes_on_the_results": {"notes": ["The relaxed crystal is itself among the listed phases, one from Alexandria.", "The magnetic order is undecided, since the lowest states are too close to rank with confidence.", "In its magnetic order, a distortion shifts atoms by up to 0.05 Å, which is averaged out in the structure that is given."]}, "run_times": {"relaxation_and_ground_state": ["The learned potential PET-MAD, first guess at the structure, which DFT may not use (8 atoms): 19 s on 4 vCPUs (AMD EPYC).", "r²SCAN single point, 8 runs: from 7 s (8 atoms, 288 k-points, light settings) to 76 s (8 atoms, 1,152 k-points, spin-polarised) on 4 vCPUs, summing to 3.2 min.", "r²SCAN single point, 6 runs (spin-polarised): from 15 s (16 atoms, 144 k-points, light settings) to 3.2 min (32 atoms, 288 k-points) on 16 vCPUs, summing to 5.4 min.", "r²SCAN single point, 2 runs (spin-polarised): 3 s (16 atoms, 576 k-points) and 4 s (32 atoms, 108 k-points, light settings) on one H100 GPU.", "r²SCAN relaxation (8 atoms, 324 k-points, spin-polarised, 6 steps): 52 s on 4 vCPUs (Intel Xeon Platinum 8259CL).", "r²SCAN relaxation (32 atoms, 80 k-points, spin-polarised, 6 steps): 71 s on 16 vCPUs (AMD EPYC).", "r²SCAN single point, 2 runs (16 atoms, 144 k-points, spin-polarised, light settings): 42 to 49 s each on 4 vCPUs.", "r²SCAN single point with band energies (32 atoms, 288 k-points, bands at 106 k-points, spin-polarised): 2.8 min on 16 vCPUs (AMD EPYC).", "Together these used 2.9 vCPU-hours and 7 s of an H100."]}}